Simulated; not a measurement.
{"formula": "KCdSb", "space_group": "P4/nmm", "property": "band gap", "method": {"name": "HSE06, without phonons or spin–orbit coupling, but for the values that name the coupling", "program": "dft"}, "notes": ["The change that spin–orbit coupling makes to the gap is from HSE06 made self-consistent with it.", "The gap with the coupling is the one to compare with measurement.", "In our tests on 16 gaps under 4 eV, HSE06 with the coupling was 0.2 eV narrower than measured on average, and it can be 1 eV narrower in an ionic crystal.", "The remaining notes are on the crystal's structure and ground state.", "A real form can lie above another if it is made at high pressure or temperature. DFT can also misrank two forms, as r²SCAN puts rutile above anatase, and hcp Co above bcc."], "caution": "Some of these results are doubtful; see the notes after them.", "values": {"band_gap_eV": 0.37, "gap_type": "direct", "valence_top_at": "Γ", "conduction_bottom_at": "Γ", "least_direct_gap_eV": 0.37, "band_gap_with_spin_orbit_eV": 0.15, "least_direct_gap_with_spin_orbit_eV": 0.15}, "structure": {"origin_choice": 2, "cell": {"a": 4.786, "c": 8.218}, "sites": [["K", "2c", 0.25, 0.25, 0.3431], ["Cd", "2a", 0.75, 0.25, 0], ["Sb", "2c", 0.25, 0.25, 0.7877]], "relaxed_in": "r²SCAN+rVV10", "starting_structure": "a calculated one from the Materials Project"}, "ground_state": {"method": "r²SCAN+rVV10", "program": "dft", "energy_above_hull_meV_per_atom": 6, "band_gap_eV": 0.07, "band_gap_with_spin_orbit_eV": 0.0, "magnetic_order": "none"}, "notes_on_the_results": {"notes": ["In so narrow a gap the coupling may have inverted the bands, which this calculation doesn't check.", "The remaining notes are on the crystal's structure and ground state.", "The crystal lies 6 meV per atom above another structure of this formula, one built by analogy with a form of NaCdSb, in space group Pnma."], "on_the_method": {"known_error": "In our tests on 27 semiconductors to which it gave under 1 eV, HSE06 missed the measured gap by 0.2 eV on average."}}, "run_times": {"this_property": ["HSE06 single point with band energies, 6 runs (6 atoms, 72 k-points): from 16 s (bands at 3 k-points) to 60 s (bands at 4 k-points) on 16 vCPUs (AMD EPYC), summing to 2.5 min.", "HSE06+SOC single point (6 atoms, 72 k-points): 2.1 min on 16 vCPUs (Intel Xeon).", "HSE06+SOC single point with band energies, 3 runs (6 atoms, 72 k-points): from 1.9 min (bands at 3 k-points) to 2.3 min (bands at 4 k-points) on 16 vCPUs (AMD EPYC), summing to 6.2 min.", "Together these used 2.9 vCPU-hours."]}}